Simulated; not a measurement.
{"molecule": "V(SH)", "what": "The cross section and rate for the ionisation of (sulfanyl)vanadium by electrons, with its polarisability, in the gas", "formula": "HSV", "ligands": {"SH": "sulfanyl"}, "about": "Each species is calculated as one molecule in vacuum, in its lowest form found. Molecules are chosen to fill series, and some have never been made.", "series": ["The ions of M(SH), in the gas", "The ions of VX, in the gas", "The ions of V(SH)ₙ, in the gas"], "method": {"structure": "The lowest form found of the neutral, a quintet, from starts that the learned potential OrbMol-v2 proposed. It was relaxed in ωB97X-D3(BJ), in PySCF.", "cross_section": "The binary-encounter-Bethe (BEB) model of Kim and Rudd (Phys. Rev. A 50, 3954), a formula with no fitted constant, on the binding and kinetic energies of Hartree–Fock orbitals from PySCF 2.15.1. Those are in def2-TZVP. The level with the largest share (58%) of the orbital that ωB97X-D3(BJ)'s ion lacks is moved to ωB97M-V's vertical ionisation energy, as is any that lies above that, and the others keep Hartree–Fock's energies, which are often too deep. The rates depend strongly on those levels, so they're rougher than the peak. It's the total over all the ions that a collision gives, but leaves out excitation followed by autoionisation. Orbitals of like energies are listed together. Atoms beyond Ne have that basis uncontracted, and SBKJC core potentials, after Huo and Kim (Chem. Phys. Lett. 319, 576). Ionisation from those cores is left out.", "on_G₀W₀'s_levels": "The same sum, on ωB97X-D3(BJ)'s orbitals in that basis, with their binding energies from PySCF's G₀W₀ (density-fitted, by analytic continuation), and with no level moved. Each estimates a band of the photoelectron spectrum, without spin–orbit coupling, though beyond about 20 eV a real band often breaks up into satellites. Levels that DFT puts deeper than 40 eV only keep DFT's energies, and are marked so. A level's make-up is Löwdin's, in the free atoms' orbitals. Each spin has levels of its own, which only roughly stand for the ion's multiplets.", "dipole_and_polarisability": "ωB97M-V without its VV10 term, in PySCF, with all electrons in x2c-TZVPPall and diffuse functions. The polarisability is the electronic part alone, from the dipole in small static fields."}, "checks_against_measurements": ["On 1 measured peak cross section of a transition metal's compound, BEB on Hartree–Fock's levels is off by 0.30 Å² (2.0%), but that is too few to judge. BEB on G₀W₀'s levels is off by 9.7%.", "The rates, and the cross sections away from the peak, aren't checked.", "On 23 measured first photoelectron bands of transition metals' compounds (mostly closed shells), G₀W₀ is off by a mean of 0.25 eV (2.6%) and at most 0.7 eV, which passes the limit of 5% that was set beforehand. Their deeper levels aren't checked.", "On 16 measured polarisabilities (of hydrides, halides, three metallocenes and OsO4), ωB97M-V is off by a mean of 0.31 Å³ (3.6%), which passes the limit of 6% that was set beforehand, as do its trends. It had no case like this one, so this counts as unchecked."], "doubts": ["Some of these results are doubtful; see the notes after them."], "vertical_ionisation_energy_eV": {"ωB97M-V": 7.04, "PBE0-D3(BJ)": 7.14, "r²SCAN-D4": 7.15, "B2GP-PLYP-D3(BJ)": 6.92, "CCSD(T)": 7.03}, "Hartree–Fock_orbitals_[binding_eV,kinetic_eV,electrons]": [[6.9, 13.6, 1, "moved to the ionisation energy"], [9.6, 17.7, 2], [10.5, 29.9, 1], [10.6, 20.7, 1], [12.9, 79.7, 1], [13.4, 124.3, 1], [13.9, 18.7, 1], [13.9, 112.3, 1], [14.8, 63.6, 1], [24.8, 12.6, 2], [51.3, 73.7, 3], [58.9, 74.4, 3], [84.5, 40.5, 1], [90.8, 40.8, 1]], "BEB_cross_section_Å²": {"8 eV": 0.241, "10 eV": 0.795, "12 eV": 1.78, "15 eV": 3.24, "20 eV": 5.2, "30 eV": 7.26, "50 eV": 8.41, "70 eV": 8.35, "100 eV": 7.81, "200 eV": 5.97, "500 eV": 3.46, "1000 eV": 2.1}, "its_peak": {"eV": 56, "Å²": 8.45}, "BEB_rate_coefficient_for_Maxwellian_electrons_m³_per_s": {"kT = 2 eV": {"with_the_methods'_highest_and_lowest_ionisation_energies": [9.4e-16, 1.1e-15]}, "kT = 3 eV": {"with_the_methods'_highest_and_lowest_ionisation_energies": [4.9e-15, 5.3e-15]}, "kT = 5 eV": {"with_the_methods'_highest_and_lowest_ionisation_energies": [2.3e-14]}, "kT = 10 eV": {"with_the_methods'_highest_and_lowest_ionisation_energies": [8.2e-14, 8.4e-14]}}, "on_G₀W₀'s_levels": {"G₀W₀_levels_[binding_eV,kinetic_eV,electrons,make-up]": [[7.0, 53.7, 1, "53% V 4s, 44% V 3d"], [7.8, 116.1, 1, "99% V 3d"], [8.0, 96.1, 1, "77% V 3d"], [8.1, 113.6, 1, "93% V 3d"], [9.0, 19.4, 2, "92% S 3p"], [9.8, 22.1, 1, "87% S 3p"], [10.1, 42.3, 1, "67% S 3p, 26% V 3d"], [12.9, 19.0, 1, "58% S 3p, 25% H 1s"], [13.1, 21.8, 1, "56% S 3p, 24% H 1s"], [20.9, 12.8, 2, "74% S 3s"], [44.3, 73.0, 2, "100% V 3p", "DFT's"], [45.3, 72.5, 1, "99% V 3p", "DFT's"], [48.4, 73.6, 3, "100% V 3p", "DFT's"], [72.3, 40.1, 1, "99% V 3s", "DFT's"], [75.8, 40.4, 1, "99% V 3s", "DFT's"]], "BEB_cross_section_Å²": {"8 eV": 0.115, "10 eV": 0.833, "12 eV": 2.02, "15 eV": 3.71, "20 eV": 5.85, "30 eV": 8.32, "50 eV": 9.8, "70 eV": 9.89, "100 eV": 9.37, "200 eV": 7.29, "500 eV": 4.28, "1000 eV": 2.59}, "its_peak": {"eV": 62, "Å²": 9.93}, "BEB_rate_coefficient_for_Maxwellian_electrons_m³_per_s": {"kT = 3 eV": 5.5e-15, "kT = 5 eV": 2.5e-14, "kT = 10 eV": 9.5e-14}}, "in_ωB97M-V": {"dipole_moment_D": 4.34, "mean_polarisability_Å³": 13.4}, "atoms_in_ωB97X-D3(BJ)_Å": "V 0.000 0.000 0.000; S -0.346 0.143 2.253; H -0.496 -1.175 2.462", "notes_on_the_results": {"doubts": ["Hartree–Fock's electronic state is only partly like DFT's, so the sum on its levels is rougher than usual."]}, "run_times": ["ωB97X-D3(BJ) relaxations of a neutral species, with its vibrations, and its single points in four functionals and with spin–orbit coupling, and its ions at that structure, its Hartree–Fock orbitals and its dipole in small fields, in PySCF (3 atoms): 497 s on 4 vCPUs (AMD EPYC).", "ωB97X-D3(BJ) single points of a neutral and its cation, with the neutral's Hartree–Fock orbitals and G0W0 levels, in PySCF (3 atoms): 33 s on 4 vCPUs (AMD EPYC)."]}